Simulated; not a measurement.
{"formula": "FePt6Zn", "space_group": "P4/mmm", "property": "optical response and colour of a metal", "method": {"name": "r²SCAN", "program": "dft", "known_error": "In our tests on 21 metals, its reflectance near 633 nm missed the measured one by 4 percentage points in the median, but by 19 to 28 in copper, TiN and AuAl₂, and in an earlier test by 38 in VN."}, "notes": ["The spectrum is that of independent particles, without local fields or spin–orbit coupling. The free electrons' damping isn't calculated, but taken as 0.1 eV. The transitions between bands are smeared by 0.1 eV, and their lifetimes, which would smooth peaks and dips, are left out.", "A reflectance is a flat surface's at normal incidence, and the colour is that of its mirror reflection in daylight. They and ε are means over polarisations. The film is free-standing and has that mean ε, and the sunlight is AM1.5G. The sphere is far smaller than the wavelength, and a value for a range is a mean over photon energy.", "These are the figures of the magnetic order that is given, and can change much with that order. The plasma energy and colour can be far off if the moments are false.", "The lowest plasmon is taken as the first energy at which ε₁ rises through zero with an ε₂ under 2, or under 5 if that zero is sharp.", "The remaining notes are on the crystal's structure and ground state.", "r²SCAN can give a metal moments that are too large, or that the real one lacks, and can choose the wrong order."], "values": {"unscreened_plasma_energy_of_free_electrons_eV": 5.65, "least_unscreened_plasma_energy_over_polarisations_eV": 5.51, "polarisation_of_plasmon_and_onset": "none, as they are those of the mean ε", "lowest_plasmon_eV": null, "interband_onset_eV": null, "reflectance_percent": {"450 nm": 65, "550 nm": 67, "633 nm": 69, "650 nm": 69}, "permittivity_at_633_nm": {"ε1": -12, "ε2": 33}, "interband_ε2": {"0.5 eV": 32, "0.75 eV": 43, "1 eV": 60, "1.25 eV": 42, "1.5 eV": 43, "2 eV": 32, "3 eV": 16, "5 eV": 5.1}, "plasmonic_quality_−ε1/ε2_at_633_nm": 0.37, "colour_CIELAB": {"L*": 86, "a*": 0, "b*": 2, "C*": 2}, "sunlight_absorbed_by_an_opaque_piece_percent": 32, "daylight_through_a_10_nm_film_percent": 14, "width_of_hyperbolic_range_eV": 0.0, "absorption_of_a_small_sphere_in_water_um2_per_um3": {"400 to 700 nm": 11, "700 to 1350 nm": 3.1}, "mean_interband_ε2_from_800_to_2500_nm": 45}, "structure": {"cell": {"a": 3.895, "c": 7.759}, "sites": [["Fe", "1a", 0, 0, 0], ["Pt", "1c", 0.5, 0.5, 0], ["Pt", "1d", 0.5, 0.5, 0.5], ["Pt", "4i", 0, 0.5, 0.2468], ["Zn", "1b", 0, 0, 0.5]], "relaxed_in": "r²SCAN", "starting_structure": "a calculated one from the Open Quantum Materials Database"}, "ground_state": {"method": "r²SCAN", "program": "dft", "energy_above_hull_meV_per_atom": 0, "magnetic_order": "ferromagnetic"}, "notes_on_the_results": {"notes": ["The free electrons' plasma energy is 5.65 eV (5.7 across c and 5.5 along c). The mean ε₁ first rises through zero at 0.84 eV, but with an ε₂ of 56 that is too damped to count as a plasmon. The mean ε has no plasmon up to 24 eV.", "Up to 8 eV, the mean ε₂ of the transitions between bands has a local peak of 60 at 1.0 eV. It is already over 1 at 0.3 eV, the lowest energy that is looked at, so no onset is given.", "The absorption of a small sphere of it in water has no strong, clear peak between 0.5 and 5 eV, but rises to 102 μm² per μm³ by 5 eV. The sphere's plasmon needs ε₁ near −3.5 and a small ε₂.", "From 5.98 eV to 6.21 eV, ε₁ is negative for one polarisation and positive for another, and that is the widest of several such stretches. But to count as hyperbolic it has to be larger in size than ε₂ in both, and no such range is 0.05 eV wide. Within that stretch it comes nearest at 6.07 eV, where ε is 0.13 + 5.0i across c and −0.12 + 4.9i along c."]}, "run_times": {"this_property": ["r²SCAN single point with independent-particle optics (8 atoms, 800 k-points, 72 empty bands, k·p interpolation between the k-points, spin-polarised): 85 min on 4 vCPUs (AMD EPYC)."]}}